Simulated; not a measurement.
{"formula": "CuSO4·5H2O", "space_group": "P-1", "property": "the band gap in the modified Becke–Johnson potential, a semilocal stand-in for a hybrid", "method": {"name": "the mBJ potential, starting from the crystal as relaxed in r²SCAN+rVV10", "program": "VASP 6.6.1", "run_in": "mBJ", "in_general": "Tran and Blaha's potential (2009) is made for gaps. It is self-consistent on the ground state's structure and magnetic order, without spin–orbit coupling. In our tests against measured gaps, it erred by 0.2 eV without bias for 29 common s–p semiconductors, where r²SCAN was 0.55 too low. mBJ averaged 0.7 too low for wide-gap insulators, 0.4 for empty d shells and 1.3 for copper(I). Open d shells can be far off. VASP gives the potential and its levels, and our own scripts find the band edges.", "caveats": ["The authors of mBJ fitted its two parameters to the measured band gaps of 23 solids, and this crystal may have been among them."]}, "structure": {"cell": {"a": 5.948, "b": 6.005, "c": 10.464, "alpha": 77.26, "beta": 82.44, "gamma": 72.66}, "sites": [["Cu", "1a", 0, 0, 0], ["Cu", "1g", 0, 0.5, 0.5], ["H", "2i", 0.0792, 0.1904, 0.7054], ["H", "2i", 0.1222, 0.3093, 0.0946], ["H", "2i", 0.16, 0.6358, 0.8835], ["H", "2i", 0.2237, 0.788, 0.5136], ["H", "2i", 0.24, 0.6039, 0.6489], ["H", "2i", 0.2988, 0.9026, 0.3063], ["H", "2i", 0.3293, 0.1703, 0.6247], ["H", "2i", 0.333, 0.0974, 0.3737], ["H", "2i", 0.3391, 0.1824, 0.8735], ["H", "2i", 0.4267, 0.8942, 0.8896], ["S", "2i", 0.3813, 0.5109, 0.216], ["O", "2i", 0.0165, 0.7329, 0.9242], ["O", "2i", 0.1356, 0.6929, 0.5789], ["O", "2i", 0.1572, 0.2052, 0.6173], ["O", "2i", 0.2106, 0.7491, 0.1874], ["O", "2i", 0.2909, 0.0345, 0.8967], ["O", "2i", 0.3388, 0.3949, 0.3531], ["O", "2i", 0.3662, 0.3617, 0.1237], ["O", "2i", 0.3699, 0.9248, 0.3797], ["O", "2i", 0.3747, 0.4585, 0.8008]], "relaxed_in": "r²SCAN+rVV10", "starting_structure": "a calculated one from the Materials Project"}, "values": {"band_gap_in_mBJ_in_eV": 3.53, "excess_of_the_least_direct_gap_over_the_band_gap_in_mBJ_in_eV": 0}, "notes_on_the_results": {"notes": ["Band gap in mBJ, by VASP, on the structure and in the magnetic order that r²SCAN+rVV10 gave: 3.53 eV, direct, at the zone-boundary point k = (0, 0.5, 0.5). Both edges belong to the minority spin. Here k is in the reciprocal axes of the conventional cell.", "The potential's strength c, which follows from the cell's mean of |∇ρ|/ρ, is 1.48. Becke and Johnson's own potential has c = 1.", "Band gap in r²SCAN+rVV10 itself, by our DFT code in the ground state: 1.59 eV, indirect, from the zone-boundary point k = (0, 0.5, 0.5) to the zone-boundary point k = (0.5, 0, 0).", "Moments within atomic spheres in mBJ: Cu 0.87 μB (r²SCAN+rVV10 has 0.76)."]}, "run_times": {"this_calculation": ["VASP, mBJ ground state and band-edge search, including its r²SCAN start (42 atoms, 32 k-points, spin-polarised): 64 min on 16 vCPUs (AMD EPYC)."]}}